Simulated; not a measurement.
{"material": "TiN(001) on NiSi(210) (MnP structure)", "family": "metal films on silicides and a germanide", "design": {"metal": "TiN(001)", "substrate": "NiSi(210)"}, "interface": "TiN(001) on NiSi(210) (MnP structure)", "metal_structure": "rock salt", "model": "A clean film on a clean face, at 0 K. It is strained to a common cell with at least six of its atoms to a layer, and never to a smaller one or a multiple of that, even where the two lattices match, so it usually meets the face at many different sites. The work of adhesion is the work to part them, or twice the metal's surface energy if that is less. The contact angle follows from it by the Young–Dupré equation.", "method": "r²SCAN+rVV10 with PAW at 450 eV, in the DFT code. The learned potential PET-MAD searched for the face's reconstruction and the film's placing, and DFT relaxed the lowest that it found, with the ceramic's lower half held and the film's outer layers rigid. There is no dipole correction. Each material's crystal and surface energy, and an insulator's band edges, were calculated once beforehand, and aren't among this design's timed runs.", "check_against_measurements": {"summary": "No measurement of wetting was found for these crystals, so the values are unchecked. On insulating oxides and halides, the same method's changes were 0.73 J/m² off, against 0.84 for predicting none.", "properties": {}}, "warnings": ["The film is perfectly ordered, and none of its elements is let gather at a face. Its contact angle is only formal."], "caution": "Some of these results are doubtful; see the notes after them.", "work_of_adhesion_J_per_m2": 1.7, "work_to_part_J_per_m2": 1.7, "work_to_part_before_sides_relax_J_per_m2": 2.44, "work_to_part_by_PET_MAD_J_per_m2": 0.97, "given_back_as_sides_relax_J_per_m2": {"film": 0.42, "ceramic": 0.32}, "contact_angle_degrees": 93, "metal_surface_energy_J_per_m2": 1.78, "ceramic_surface_energy_mean_of_both_faces_J_per_m2": 2.23, "first_layer_above_highest_ceramic_atom_angstrom": 1.89, "first_layer_to_nearest_ceramic_atom": {"N–Si": {"least_angstrom": 1.9, "mean_angstrom": 3.04, "film_atoms": 16, "film_atoms_near_the_least": 2, "near_means_within_angstrom": 0.35}, "N–Ni": {"least_angstrom": 2.04, "mean_angstrom": 3.06, "film_atoms": 16, "film_atoms_near_the_least": 4, "near_means_within_angstrom": 0.35}, "Ti–Si": {"least_angstrom": 2.48, "mean_angstrom": 2.9, "film_atoms": 16, "film_atoms_near_the_least": 8, "near_means_within_angstrom": 0.35}, "Ti–Ni": {"least_angstrom": 2.43, "mean_angstrom": 2.9, "film_atoms": 16, "film_atoms_near_the_least": 6, "near_means_within_angstrom": 0.35}}, "in_the_top_angstrom_of_a_cell_of_the_bare_face": "2 Si and 2 Ni", "area_angstrom2": 139.9, "film_principal_strains": [-0.0056, -0.015], "angle_as_laid_between_film_shortest_in_plane_bond_and_face_shortest_repeat_degrees": 0.0, "k_mesh": [3, 2, 1], "crystals": ["NiSi is indexed in Pnma, with a = 5.106 Å, b = 3.337 Å, c = 5.549 Å, as DFT relaxed it. It started from the Crystallography Open Database's entry 2300558, which PET-MAD relaxed first."], "structure_relaxed_by_PET_MAD": {"cell_angstrom": [[-8.403, 0.0, 0.0], [0.0, -16.647, 0.0], [0.0, 0.0, 29.051]], "elements": ["Si", "Si", "Si", "Si", "Si", "Si", "Ni", "Ni", "Ni", "Ni", "Ni", "Ni", "Ni", "Ni", "Ni", "Ni", "Ni", "Ni", "Si", "Si", "Si", "Si", "Si", "Si", "Si", "Si", "Si", "Si", "Si", "Si", "Ni", "Ni", "Ni", "Ni", "Ni", "Ni", "Ni", "Ni", "Ni", "Ni", "Ni", "Ni", "Si", "Si", "Si", "Si", "Si", "Si", "Si", "Si", "Si", "Si", "Si", "Si", "Ni", "Ni", "Ni", "Ni", "Ni", "Ni", "Ni", "Ni", "Ni", "Ni", "Ni", "Ni", "Si", "Si", "Si", "Si", "Si", "Si", "Si", "Si", "Si", "Si", "Si", "Si", "Ni", "Ni", "Ni", "Ni", "Ni", "Ni", "Ni", "Ni", "Ni", "Ni", "Ni", "Ni", "Si", "Si", "Si", "Si", "Si", "Si", "Si", "Si", "Si", "Si", "Si", "Si", "Ni", "Ni", "Ni", "Ni", "Ni", "Ni", "Ni", "Ni", "Ni", "Ni", "Ni", "Ni", "Si", "Si", "Si", "Si", "Si", "Si", "Ti", "Ti", "Ti", "Ti", "Ti", "Ti", "Ti", "Ti", "Ti", "Ti", "Ti", "Ti", "Ti", "Ti", "Ti", "Ti", "N", "N", "N", "N", "N", "N", "N", "N", "N", "N", "N", "N", "N", "N", "N", "N", "Ti", "Ti", "Ti", "Ti", "Ti", "Ti", "Ti", "Ti", "Ti", "Ti", "Ti", "Ti", "Ti", "Ti", "Ti", "Ti", "N", "N", "N", "N", "N", "N", "N", "N", "N", "N", "N", "N", "N", "N", "N", "N", "Ti", "Ti", "Ti", "Ti", "Ti", "Ti", "Ti", "Ti", "Ti", "Ti", "Ti", "Ti", "Ti", "Ti", "Ti", "Ti", "N", "N", "N", "N", "N", "N", "N", "N", "N", "N", "N", "N", "N", "N", "N", "N", "Ti", "Ti", "Ti", "Ti", "Ti", "Ti", "Ti", "Ti", "Ti", "Ti", "Ti", "Ti", "Ti", "Ti", "Ti", "Ti", "N", "N", "N", "N", "N", "N", "N", "N", "N", "N", "N", "N", "N", "N", "N", "N"], "positions_angstrom": [[-2.655, -9.069, 5.5], [-2.655, -3.52, 5.5], [-2.655, -14.618, 5.5], [-6.857, -10.354, 5.5], [-6.857, -4.805, 5.5], [-6.857, -15.903, 5.5], [-4.656, -10.072, 5.808], [-4.656, -4.523, 5.808], [-4.656, -15.621, 5.808], [-0.455, -9.351, 5.809], [-0.455, -3.802, 5.809], [-0.455, -14.899, 5.809], [-5.926, -6.468, 6.818], [-5.926, -0.919, 6.818], [-5.926, -12.017, 6.818], [-1.725, -7.406, 6.818], [-1.725, -1.857, 6.818], [-1.725, -12.954, 6.818], [-7.805, -7.725, 6.86], [-7.805, -2.176, 6.86], [-7.805, -13.274, 6.86], [-3.604, -6.148, 6.86], [-3.604, -0.599, 6.86], [-3.604, -11.697, 6.86], [-5.48, -8.696, 7.312], [-5.48, -3.147, 7.312], [-5.48, -14.245, 7.312], [-1.278, -10.728, 7.312], [-1.278, -5.179, 7.312], [-1.278, -16.276, 7.312], [-7.364, -10.035, 7.772], [-7.364, -4.486, 7.772], [-7.364, -15.584, 7.772], [-3.162, -9.387, 7.771], [-3.162, -3.838, 7.771], [-3.162, -14.936, 7.771], [-0.192, -6.595, 8.78], [-0.192, -1.046, 8.78], [-0.192, -12.144, 8.78], [-4.393, -7.278, 8.78], [-4.393, -1.729, 8.78], [-4.393, -12.827, 8.78], [-2.095, -7.86, 9.03], [-2.095, -2.312, 9.03], [-2.095, -13.409, 9.03], [-6.296, -6.013, 9.03], [-6.296, -0.464, 9.03], [-6.296, -11.562, 9.03], [-8.058, -8.788, 9.457], [-8.058, -3.239, 9.457], [-8.058, -14.337, 9.457], [-3.857, -10.633, 9.457], [-3.857, -5.084, 9.457], [-3.857, -16.181, 9.457], [-1.559, -10.053, 9.715], [-1.559, -4.504, 9.715], [-1.559, -15.602, 9.715], [-5.76, -9.368, 9.715], [-5.76, -3.819, 9.715], [-5.76, -14.917, 9.715], [-2.817, -6.585, 10.837], [-2.847, -1.057, 10.825], [-2.842, -12.148, 10.826], [-7.05, -7.268, 10.825], [-7.018, -1.739, 10.837], [-7.044, -12.822, 10.825], [-4.729, -7.874, 11.103], [-4.663, -2.445, 11.047], [-4.711, -13.437, 11.017], [-0.462, -5.879, 11.049], [-0.527, -0.451, 11.105], [-0.509, -11.534, 11.015], [-2.28, -8.769, 11.45], [-2.239, -3.26, 11.577], [-2.265, -14.344, 11.443], [-6.466, -10.625, 11.446], [-6.441, -5.064, 11.578], [-6.481, -16.201, 11.452], [-4.138, -10.073, 11.728], [-4.133, -4.58, 11.881], [-4.208, -15.547, 11.717], [-0.012, -9.427, 11.722], [0.069, -3.744, 11.881], [0.06, -14.901, 11.727], [-5.444, -6.667, 12.906], [-5.321, -1.068, 12.646], [-5.328, -12.124, 12.677], [-1.117, -7.26, 12.647], [-1.237, -1.661, 12.907], [-1.124, -12.848, 12.672], [-7.268, -8.059, 13.057], [-7.282, -2.271, 13.352], [-7.283, -13.422, 13.216], [-3.078, -6.053, 13.343], [-3.065, -0.27, 13.056], [-3.083, -11.547, 13.223], [-4.916, -8.967, 13.606], [-4.886, -3.3, 13.654], [-4.933, -14.3, 13.7], [-0.726, -10.677, 13.704], [-0.683, -5.026, 13.65], [-0.719, -16.007, 13.613], [-6.874, -10.179, 13.664], [-6.718, -4.522, 13.88], [-6.779, -15.623, 13.657], [-2.566, -9.344, 13.658], [-2.518, -3.8, 13.875], [-2.678, -14.794, 13.659], [-7.88, -6.608, 14.542], [-8.079, -0.793, 15.017], [-8.117, -12.241, 15.178], [-3.868, -7.525, 14.991], [-3.685, -1.716, 14.545], [-3.919, -12.749, 15.18], [-1.497, -7.679, 14.765], [-1.594, -2.161, 15.269], [-1.736, -13.16, 14.758], [-5.786, -6.173, 15.267], [-5.699, -0.627, 14.758], [-5.93, -11.805, 14.772], [-10.2, -12.48, 17.192], [-8.102, -10.388, 17.228], [-10.215, -16.64, 17.195], [-8.104, -14.602, 17.206], [-6.0, -12.543, 17.19], [-12.306, -10.424, 17.211], [-10.198, -20.864, 17.218], [-8.051, -18.815, 17.227], [-6.038, -16.659, 17.219], [-12.302, -14.632, 17.231], [-10.244, -25.012, 17.214], [-8.153, -22.929, 17.103], [-6.0, -20.804, 17.211], [-12.353, -18.743, 17.101], [-6.01, -25.027, 17.2], [-12.257, -22.853, 17.225], [-10.217, -10.416, 17.196], [-8.101, -25.02, 17.231], [-10.2, -14.616, 17.211], [-8.096, -12.503, 17.184], [-5.999, -10.404, 17.208], [-12.314, -24.988, 17.125], [-10.21, -18.768, 17.179], [-8.11, -16.681, 17.12], [-6.014, -14.604, 17.198], [-12.297, -12.518, 17.187], [-10.207, -22.879, 17.232], [-8.098, -20.846, 17.202], [-6.002, -18.788, 17.23], [-12.302, -16.646, 17.234], [-6.012, -22.9, 17.181], [-12.296, -20.819, 17.204], [-12.304, -12.512, 19.335], [-10.211, -10.43, 19.315], [-12.308, -16.676, 19.322], [-10.2, -14.596, 19.31], [-8.103, -12.51, 19.333], [-6.0, -10.427, 19.311], [-12.307, -20.825, 19.319], [-10.21, -18.754, 19.302], [-8.105, -16.68, 19.317], [-6.01, -14.591, 19.316], [-12.307, -24.987, 19.316], [-10.204, -22.909, 19.333], [-8.104, -20.843, 19.32], [-6.001, -18.76, 19.332], [-8.108, -24.992, 19.32], [-6.008, -22.913, 19.3], [-10.201, -12.514, 19.295], [-8.104, -10.435, 19.279], [-10.201, -16.682, 19.267], [-8.105, -14.593, 19.262], [-6.0, -12.508, 19.294], [-12.307, -10.431, 19.263], [-10.202, -20.826, 19.287], [-8.109, -18.756, 19.294], [-6.004, -16.679, 19.301], [-12.305, -14.587, 19.28], [-10.206, -24.99, 19.299], [-8.1, -22.92, 19.261], [-6.001, -20.843, 19.286], [-12.3, -18.749, 19.261], [-6.0, -24.987, 19.268], [-12.311, -22.913, 19.295], [-10.203, -12.51, 21.439], [-8.103, -10.429, 21.439], [-10.203, -16.672, 21.439], [-8.103, -14.591, 21.439], [-6.002, -12.51, 21.439], [-12.304, -10.429, 21.439], [-10.203, -20.833, 21.439], [-8.103, -18.752, 21.439], [-6.002, -16.672, 21.439], [-12.304, -14.591, 21.439], [-10.203, -24.995, 21.439], [-8.103, -22.914, 21.439], [-6.002, -20.833, 21.439], [-12.304, -18.752, 21.439], [-6.002, -24.995, 21.439], [-12.304, -22.914, 21.439], [-10.203, -10.429, 21.439], [-8.103, -24.995, 21.439], [-10.203, -14.591, 21.439], [-8.103, -12.51, 21.439], [-6.002, -10.429, 21.439], [-12.304, -24.995, 21.439], [-10.203, -18.753, 21.439], [-8.103, -16.672, 21.439], [-6.002, -14.591, 21.439], [-12.304, -12.51, 21.439], [-10.203, -22.914, 21.439], [-8.103, -20.833, 21.439], [-6.002, -18.753, 21.439], [-12.304, -16.672, 21.439], [-6.002, -22.914, 21.439], [-12.304, -20.833, 21.439], [-12.304, -12.51, 23.551], [-10.203, -10.429, 23.551], [-12.304, -16.672, 23.551], [-10.203, -14.591, 23.551], [-8.103, -12.51, 23.551], [-6.002, -10.429, 23.551], [-12.304, -20.833, 23.551], [-10.203, -18.752, 23.551], [-8.103, -16.672, 23.551], [-6.002, -14.591, 23.551], [-12.304, -24.995, 23.551], [-10.203, -22.914, 23.551], [-8.103, -20.833, 23.551], [-6.002, -18.752, 23.551], [-8.103, -24.995, 23.551], [-6.002, -22.914, 23.551], [-10.203, -12.51, 23.551], [-8.103, -10.429, 23.551], [-10.203, -16.672, 23.551], [-8.103, -14.591, 23.551], [-6.002, -12.51, 23.551], [-12.304, -10.429, 23.551], [-10.203, -20.833, 23.551], [-8.103, -18.752, 23.551], [-6.002, -16.672, 23.551], [-12.304, -14.591, 23.551], [-10.203, -24.995, 23.551], [-8.103, -22.914, 23.551], [-6.002, -20.833, 23.551], [-12.304, -18.752, 23.551], [-6.002, -24.995, 23.551], [-12.304, -22.914, 23.551]]}, "structure_relaxed_by_DFT": {"cell_angstrom": [[-8.403, 0.0, 0.0], [0.0, -16.647, 0.0], [0.0, 0.0, 29.051]], "elements": ["Si", "Si", "Si", "Si", "Si", "Si", "Ni", "Ni", "Ni", "Ni", "Ni", "Ni", "Ni", "Ni", "Ni", "Ni", "Ni", "Ni", "Si", "Si", "Si", "Si", "Si", "Si", "Si", "Si", "Si", "Si", "Si", "Si", "Ni", "Ni", "Ni", "Ni", "Ni", "Ni", "Ni", "Ni", "Ni", "Ni", "Ni", "Ni", "Si", "Si", "Si", "Si", "Si", "Si", "Si", "Si", "Si", "Si", "Si", "Si", "Ni", "Ni", "Ni", "Ni", "Ni", "Ni", "Ni", "Ni", "Ni", "Ni", "Ni", "Ni", "Si", "Si", "Si", "Si", "Si", "Si", "Si", "Si", "Si", "Si", "Si", "Si", "Ni", "Ni", "Ni", "Ni", "Ni", "Ni", "Ni", "Ni", "Ni", "Ni", "Ni", "Ni", "Si", "Si", "Si", "Si", "Si", "Si", "Si", "Si", "Si", "Si", "Si", "Si", "Ni", "Ni", "Ni", "Ni", "Ni", "Ni", "Ni", "Ni", "Ni", "Ni", "Ni", "Ni", "Si", "Si", "Si", "Si", "Si", "Si", "Ti", "Ti", "Ti", "Ti", "Ti", "Ti", "Ti", "Ti", "Ti", "Ti", "Ti", "Ti", "Ti", "Ti", "Ti", "Ti", "N", "N", "N", "N", "N", "N", "N", "N", "N", "N", "N", "N", "N", "N", "N", "N", "Ti", "Ti", "Ti", "Ti", "Ti", "Ti", "Ti", "Ti", "Ti", "Ti", "Ti", "Ti", "Ti", "Ti", "Ti", "Ti", "N", "N", "N", "N", "N", "N", "N", "N", "N", "N", "N", "N", "N", "N", "N", "N", "Ti", "Ti", "Ti", "Ti", "Ti", "Ti", "Ti", "Ti", "Ti", "Ti", "Ti", "Ti", "Ti", "Ti", "Ti", "Ti", "N", "N", "N", "N", "N", "N", "N", "N", "N", "N", "N", "N", "N", "N", "N", "N", "Ti", "Ti", "Ti", "Ti", "Ti", "Ti", "Ti", "Ti", "Ti", "Ti", "Ti", "Ti", "Ti", "Ti", "Ti", "Ti", "N", "N", "N", "N", "N", "N", "N", "N", "N", "N", "N", "N", "N", "N", "N", "N"], "positions_angstrom": [[-2.655, -9.069, 5.5], [-2.655, -3.52, 5.5], [-2.655, -14.618, 5.5], [-6.857, -10.354, 5.5], [-6.857, -4.805, 5.5], [-6.857, -15.903, 5.5], [-4.656, -10.072, 5.808], [-4.656, -4.523, 5.808], [-4.656, -15.621, 5.808], [-0.455, -9.351, 5.809], [-0.455, -3.802, 5.809], [-0.455, -14.899, 5.809], [-5.926, -6.468, 6.818], [-5.926, -0.919, 6.818], [-5.926, -12.017, 6.818], [-1.725, -7.406, 6.818], [-1.725, -1.857, 6.818], [-1.725, -12.954, 6.818], [-7.805, -7.725, 6.86], [-7.805, -2.176, 6.86], [-7.805, -13.274, 6.86], [-3.604, -6.148, 6.86], [-3.604, -0.599, 6.86], [-3.604, -11.697, 6.86], [-5.48, -8.696, 7.312], [-5.48, -3.147, 7.312], [-5.48, -14.245, 7.312], [-1.278, -10.728, 7.312], [-1.278, -5.179, 7.312], [-1.278, -16.276, 7.312], [-7.364, -10.035, 7.772], [-7.364, -4.486, 7.772], [-7.364, -15.584, 7.772], [-3.162, -9.387, 7.771], [-3.162, -3.838, 7.771], [-3.162, -14.936, 7.771], [-0.192, -6.595, 8.78], [-0.192, -1.046, 8.78], [-0.192, -12.144, 8.78], [-4.393, -7.278, 8.78], [-4.393, -1.729, 8.78], [-4.393, -12.827, 8.78], [-2.095, -7.86, 9.03], [-2.095, -2.312, 9.03], [-2.095, -13.409, 9.03], [-6.296, -6.013, 9.03], [-6.296, -0.464, 9.03], [-6.296, -11.562, 9.03], [-8.058, -8.788, 9.457], [-8.058, -3.239, 9.457], [-8.058, -14.337, 9.457], [-3.857, -10.633, 9.457], [-3.857, -5.084, 9.457], [-3.857, -16.181, 9.457], [-1.559, -10.053, 9.715], [-1.559, -4.504, 9.715], [-1.559, -15.602, 9.715], [-5.76, -9.368, 9.715], [-5.76, -3.819, 9.715], [-5.76, -14.917, 9.715], [-2.815, -6.59, 10.828], [-2.834, -1.044, 10.812], [-2.852, -12.14, 10.83], [-7.036, -7.28, 10.814], [-7.017, -1.734, 10.829], [-7.053, -12.832, 10.83], [-4.721, -7.888, 11.093], [-4.649, -2.44, 11.019], [-4.71, -13.452, 11.003], [-0.447, -5.884, 11.019], [-0.521, -0.438, 11.094], [-0.509, -11.52, 11.003], [-2.289, -8.777, 11.465], [-2.231, -3.25, 11.568], [-2.274, -14.33, 11.442], [-6.474, -10.644, 11.442], [-6.433, -5.073, 11.569], [-6.491, -16.196, 11.466], [-4.156, -10.073, 11.726], [-4.125, -4.572, 11.834], [-4.204, -15.569, 11.703], [-0.001, -9.405, 11.705], [0.077, -3.752, 11.835], [0.044, -14.901, 11.726], [-5.394, -6.644, 12.864], [-5.321, -1.082, 12.618], [-5.32, -12.141, 12.663], [-1.116, -7.246, 12.616], [-1.191, -1.682, 12.868], [-1.119, -12.834, 12.66], [-7.252, -8.02, 13.062], [-7.266, -2.293, 13.321], [-7.276, -13.429, 13.225], [-3.063, -6.034, 13.314], [-3.052, -0.31, 13.058], [-3.075, -11.543, 13.228], [-4.956, -8.958, 13.638], [-4.914, -3.349, 13.635], [-4.944, -14.32, 13.7], [-0.74, -10.658, 13.701], [-0.712, -4.978, 13.633], [-0.756, -16.02, 13.639], [-6.898, -10.158, 13.639], [-6.761, -4.54, 13.861], [-6.802, -15.627, 13.659], [-2.594, -9.346, 13.659], [-2.56, -3.789, 13.857], [-2.699, -14.82, 13.637], [-7.971, -6.581, 14.541], [-8.101, -0.84, 14.982], [-8.109, -12.239, 15.104], [-3.895, -7.486, 14.965], [-3.767, -1.747, 14.542], [-3.91, -12.746, 15.105], [-1.557, -7.654, 14.733], [-1.652, -2.116, 15.222], [-1.708, -13.242, 14.737], [-5.855, -6.227, 15.22], [-5.758, -0.666, 14.73], [-5.908, -11.731, 14.745], [-10.196, -12.472, 17.091], [-8.123, -10.385, 17.125], [-10.205, -16.629, 17.073], [-8.092, -14.588, 17.111], [-5.995, -12.538, 17.09], [-12.293, -10.422, 17.112], [-10.192, -20.853, 17.109], [-8.033, -18.808, 17.123], [-6.061, -16.649, 17.131], [-12.325, -14.623, 17.124], [-10.264, -25.009, 17.127], [-8.173, -22.947, 16.951], [-5.99, -20.802, 17.11], [-12.373, -18.712, 16.957], [-5.999, -25.027, 17.073], [-12.236, -22.849, 17.123], [-10.22, -10.416, 17.122], [-8.097, -25.02, 17.186], [-10.206, -14.606, 17.144], [-8.095, -12.487, 17.129], [-6.004, -10.404, 17.146], [-12.322, -24.985, 17.065], [-10.212, -18.772, 17.115], [-8.121, -16.673, 17.063], [-6.019, -14.594, 17.121], [-12.296, -12.524, 17.131], [-10.205, -22.877, 17.187], [-8.098, -20.841, 17.135], [-6.003, -18.778, 17.183], [-12.298, -16.636, 17.19], [-6.012, -22.884, 17.113], [-12.299, -20.815, 17.134], [-12.303, -12.505, 19.227], [-10.21, -10.427, 19.241], [-12.302, -16.681, 19.236], [-10.202, -14.58, 19.219], [-8.101, -12.505, 19.226], [-6.001, -10.43, 19.22], [-12.301, -20.809, 19.238], [-10.22, -18.751, 19.186], [-8.112, -16.67, 19.228], [-6.009, -14.584, 19.241], [-12.314, -24.986, 19.228], [-10.186, -22.907, 19.255], [-8.1, -20.849, 19.238], [-5.984, -18.751, 19.255], [-8.1, -24.976, 19.235], [-6.02, -22.906, 19.185], [-10.203, -12.508, 19.222], [-8.107, -10.424, 19.192], [-10.201, -16.67, 19.174], [-8.105, -14.586, 19.175], [-6.001, -12.502, 19.222], [-12.306, -10.425, 19.176], [-10.2, -20.825, 19.199], [-8.105, -18.751, 19.199], [-6.004, -16.667, 19.23], [-12.308, -14.587, 19.192], [-10.206, -24.99, 19.228], [-8.099, -22.914, 19.189], [-5.998, -20.832, 19.2], [-12.301, -18.744, 19.189], [-6.0, -24.987, 19.174], [-12.307, -22.906, 19.2], [-10.203, -12.506, 21.353], [-8.103, -10.425, 21.353], [-10.203, -16.667, 21.353], [-8.103, -14.586, 21.353], [-6.002, -12.506, 21.353], [-12.304, -10.425, 21.353], [-10.203, -20.829, 21.353], [-8.103, -18.748, 21.353], [-6.002, -16.667, 21.353], [-12.304, -14.586, 21.353], [-10.203, -24.99, 21.353], [-8.103, -22.91, 21.353], [-6.002, -20.829, 21.353], [-12.304, -18.748, 21.353], [-6.002, -24.99, 21.353], [-12.304, -22.91, 21.353], [-10.203, -10.425, 21.353], [-8.103, -24.99, 21.353], [-10.203, -14.586, 21.353], [-8.103, -12.506, 21.353], [-6.002, -10.425, 21.353], [-12.304, -24.99, 21.353], [-10.203, -18.748, 21.353], [-8.103, -16.667, 21.353], [-6.002, -14.586, 21.353], [-12.304, -12.506, 21.353], [-10.203, -22.91, 21.353], [-8.103, -20.829, 21.353], [-6.002, -18.748, 21.353], [-12.304, -16.667, 21.353], [-6.002, -22.91, 21.353], [-12.304, -20.829, 21.353], [-12.304, -12.506, 23.466], [-10.203, -10.425, 23.466], [-12.304, -16.667, 23.466], [-10.203, -14.586, 23.466], [-8.103, -12.506, 23.466], [-6.002, -10.425, 23.466], [-12.304, -20.829, 23.466], [-10.203, -18.748, 23.466], [-8.103, -16.667, 23.466], [-6.002, -14.586, 23.466], [-12.304, -24.99, 23.466], [-10.203, -22.91, 23.466], [-8.103, -20.829, 23.466], [-6.002, -18.748, 23.466], [-8.103, -24.99, 23.466], [-6.002, -22.91, 23.466], [-10.203, -12.506, 23.466], [-8.103, -10.425, 23.466], [-10.203, -16.667, 23.466], [-8.103, -14.586, 23.466], [-6.002, -12.506, 23.466], [-12.304, -10.425, 23.466], [-10.203, -20.829, 23.466], [-8.103, -18.748, 23.466], [-6.002, -16.667, 23.466], [-12.304, -14.586, 23.466], [-10.203, -24.99, 23.466], [-8.103, -22.91, 23.466], [-6.002, -20.829, 23.466], [-12.304, -18.748, 23.466], [-6.002, -24.99, 23.466], [-12.304, -22.91, 23.466]]}, "notes_on_the_results": {"warnings": ["The ceramic's top, from which the height is taken, is at its highest Si, and 0.24 Å above the bare face's. Of the atoms in its outer 1 Å, 2 of 6 Si have risen by 0.24 Å, 4 of 6 Ni have risen by 0.26 to 0.41 Å, 4 of 6 Si have sunk by 0.24 to 0.25 Å and 2 of 6 Ni have sunk by 0.17 Å."]}, "run_times": ["search of a film's placings with PET-MAD (248 atoms): 232 s on 16 vCPUs (AMD EPYC).", "r²SCAN+rVV10 relaxation of a slab, 5 runs (120 to 248 atoms): 66 to 1,278 s each on 16 vCPUs (AMD EPYC)."]}